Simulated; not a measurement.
{"formula": "Li8PbO6", "space_group": "R-3", "property": "Seebeck coefficient against doping and temperature", "of": {"carriers": "holes"}, "method": {"name": "Boltzmann equation at a constant relaxation time, on r²SCAN's bands with spin–orbit coupling", "program": "The DFT code and BoltzTraP2 26.3.1", "known_error": "In our only tests with gaps over 1 eV in r²SCAN, on three oxides and TiCoSb, whose gaps reach 2.2 eV, it fell short of all 14 measured coefficients, typically by a third."}, "notes": ["BoltzTraP2 interpolated the bands from 218 k-points that symmetry leaves distinct, and misses further points near the edges by about 3 meV.", "Each mass is that of one parabolic band with as many holes and the same conductivity or Seebeck coefficient.", "The values without an axis are for grains of all orientations side by side.", "While one sign of carrier conducts, the coefficient depends on how the relaxation time changes with energy, and not on its length. The second set of values has scattering in proportion to the density of states, which in doped crystals missed measurements by more, nearly always falling short, and sometimes had the wrong sign.", "Doping only moves the Fermi level in the static crystal's bands, which is crude at 10²¹ per cm³. Phonon drag and polarons are left out, and whether the crystal can be so doped or so heated isn't calculated.", "The remaining notes are on the crystal's structure and ground state.", "The gap in r²SCAN is typically 20 to 30% too narrow, by our tests."], "caution": "Some of these results are doubtful; see the notes after them.", "structure": {"cell": {"a": 5.521, "c": 15.626}, "sites": [["Li", "6c", 0, 0, 0.3491], ["Li", "18f", 0.0199, 0.3712, 0.8787], ["Pb", "3a", 0, 0, 0], ["O", "18f", 0.0083, 0.3559, 0.7507]], "relaxed_in": "r²SCAN", "starting_structure": "a measured one from the Crystallography Open Database"}, "values": {"net_doping_per_cm3": [1e+18, 1e+19, 1e+20, 1e+21], "seebeck_coefficient_microvolt_per_K": {"300 K": [773, 575, 378, 191], "600 K": [850, 652, 453, 257], "900 K": [886, 687, 489, 291]}, "seebeck_coefficient_with_scattering_by_density_of_states_microvolt_per_K": {"300 K": [708, 510, 313, 126], "600 K": [800, 602, 404, 210], "900 K": [849, 651, 453, 257]}, "seebeck_coefficient_by_axis_microvolt_per_K": {"a": {"300 K": [764, 566, 368, 181], "600 K": [841, 643, 445, 248], "900 K": [879, 680, 482, 284]}, "c": {"300 K": [822, 624, 426, 236], "600 K": [880, 682, 484, 285], "900 K": [906, 707, 509, 310]}}, "conductivity_over_relaxation_time_1e18_per_ohm_m_s": {"300 K": [0.011, 0.11, 1.1, 10], "600 K": [0.0075, 0.075, 0.74, 7.1], "900 K": [0.0055, 0.055, 0.55, 5.3]}, "conductivity_over_relaxation_time_by_axis_1e18_per_ohm_m_s": {"a": {"300 K": [0.014, 0.14, 1.4, 12], "600 K": [0.0087, 0.087, 0.86, 8.1], "900 K": [0.0062, 0.062, 0.62, 6.0]}, "c": {"300 K": [0.0053, 0.053, 0.53, 5.5], "600 K": [0.005, 0.05, 0.5, 5.0], "900 K": [0.0042, 0.042, 0.42, 4.1]}}, "fermi_level_below_the_valence_band_top_eV": {"300 K": [-0.17, -0.11, -0.05, 0.02], "600 K": [-0.41, -0.29, -0.17, -0.04], "900 K": [-0.66, -0.48, -0.3, -0.12]}, "conductivity_mass_in_electron_masses": {"300 K": [2.6, 2.6, 2.6, 2.8], "600 K": [3.8, 3.8, 3.8, 4.0], "900 K": [5.1, 5.1, 5.1, 5.3]}, "seebeck_mass_in_electron_masses": {"300 K": [8.7, 8.7, 8.7, 8.9], "600 K": [7.9, 7.9, 7.9, 7.7], "900 K": [6.9, 6.9, 6.9, 6.8]}, "highest_power_factor_over_relaxation_time_1e10_W_per_m_K2_s": {"300 K": 36, "600 K": 47, "900 K": 45}, "doping_at_that_power_factor_per_cm3": {"300 K": 1e+21, "600 K": 1e+21, "900 K": 1e+21}, "seebeck_coefficient_at_that_power_factor_microvolt_per_K": {"300 K": 191, "600 K": 257, "900 K": 291}, "gap_of_these_bands_eV": 3.12}, "ground_state": {"method": "r²SCAN", "program": "dft", "energy_above_hull_meV_per_atom": 0, "magnetic_order": "none"}, "notes_on_the_results": {"notes": ["The bands have a gap of 3.12 eV, against a gap of 3.10 eV without spin–orbit coupling.", "Within 0.3 eV of their top, the valence bands have maxima at the zone-boundary point k = (0, 0, 1.5) (one valley, shared by 2 bands), at a point near k = (0.14, 0.13, 0.16) (6 valleys, 0.06 eV lower), at Γ (one valley, 0.17 eV lower) and at Γ (one valley, 0.20 eV lower). Here k is in the reciprocal axes of the conventional cell. Valleys with a barrier of under 15 meV between them count as one.", "The highest power factor is sought among the dopings of 10¹⁷ to 10²¹ per cm³ that give the coefficient the carriers' own sign, and leave the Fermi level within 0.5 eV of the gap. At 300, 600 and 900 K it is still rising at one of those limits."]}, "run_times": {"this_property": ["r²SCAN+SOC single point with band energies, 3 runs (15 atoms, 4×4×4 k-mesh): from 6 s (bands at 56 k-points) to 12 s (bands at 164 k-points) on 16 vCPUs (AMD EPYC), summing to 27 s.", "BoltzTraP2, band interpolation and Boltzmann transport (15 atoms, 11 bands, 218 irreducible k-points): 9 s on 4 vCPUs (Intel Xeon).", "BoltzTraP2, band interpolation and search for valleys (15 atoms, 11 bands, 218 irreducible k-points): 4 s on 4 vCPUs (Intel Xeon).", "Together these used 8.1 vCPU-minutes."]}}